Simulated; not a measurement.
{"formula": "ScNpO4", "space_group": "Cmmm", "property": "magnetic ground state among collinear orders", "method": {"name": "r²SCAN+U (U = 1 eV on Np)", "program": "dft", "known_error": "Our tests don't give its error for the magnetic order of a compound of Np or Pu, and it can choose the wrong order, or give one to a crystal that really has none."}, "notes": ["The moments are spins alone, and a site's is that within a sphere whose radius is about 0.4 of its atom's shortest bond.", "A label such as O1 counts that element's sites, in the structure's order.", "The values with spin–orbit coupling rest on a further run, with no atom moved and the spins started along c. All the others leave it out. A small change in an actinide's spin doesn't show that the coupling matters little.", "The moments on neptunium are the spins alone, without the orbital moment, which opposes the spin and is usually as large or larger. The real moments on neptunium, and their order, may be quite different, or they may vanish.", "With spin–orbit coupling a gap in r²SCAN+U is usually too narrow, so it needn't be nearer the real one than the gap without."], "caution": "Some of these results are doubtful; see the notes after them.", "values": {"magnetic_order": "antiferromagnetic", "kind_of_order_is_decided_in_this_method": true, "net_moment_μB_per_formula_unit": 0.0, "site_moments_μB": {"Np": [1.8, -1.8], "O1": [0.07, -0.07], "O2": [0.04, -0.04]}, "with_spin_orbit": {"sizes_of_spin_moments_μB": {"Np": 1.68}}, "without_it_on_the_same_k_points": {"sizes_of_spin_moments_μB": {"Np": 1.8}}, "list_of_orders": [{"order": "the ground state's order (spins opposed in none of the Np–Np pairs at 3.45 Å, none at 4.79 Å and all at 4.82 Å)", "energy_meV_per_magnetic_atom": -3.1}, {"order": "spins opposed in none of the Np–Np pairs at 3.45 Å, all at 4.79 Å and none at 4.82 Å", "energy_meV_per_magnetic_atom": -3.0}, {"order": "spins opposed in none of the Np–Np pairs at 3.45 Å, half at 4.79 Å and half at 4.82 Å", "energy_meV_per_magnetic_atom": -3.0}, {"order": "spins opposed in none of the Np–Np pairs at 3.45 Å, all at 4.79 Å and all at 4.82 Å", "energy_meV_per_magnetic_atom": -0.6}, {"order": "parallel spins", "energy_meV_per_magnetic_atom": 0}, {"order": "spins opposed in all of the Np–Np pairs at 3.45 Å, all at 4.79 Å and none at 4.82 Å", "energy_meV_per_magnetic_atom": 8.4}]}, "structure": {"cell": {"a": 6.746, "b": 6.852, "c": 3.455}, "sites": [["Sc", "2a", 0, 0, 0], ["Np", "2c", 0.5, 0, 0.5], ["O", "4h", 0.1942, 0, 0.5], ["O", "4i", 0, 0.3036, 0]], "relaxed_in": "r²SCAN+U (U = 1 eV on Np)", "starting_structure": "a calculated one from the Alexandria database"}, "ground_state": {"method": "r²SCAN+U", "program": "dft", "energy_above_hull_meV_per_atom": 48}, "notes_on_the_results": {"notes": ["By their coarse meshes of k-points, the list's energies can be several meV off.", "Another structure of this formula, one built by analogy with a form of ScPaO₄, in space group Fddd, lies 12 meV per atom below the crystal.", "Spins are parallel out to 3.46 Å, and opposed in half of the Np–Np pairs at 4.81 Å and in half at 5.92 Å. The spins form alternating (110) layers, 4.8 Å apart.", "This is the lowest state found from 11 collinear starts. The list's distances and energies, per Np, are from rougher runs with fewer k-points, on the structure relaxed from parallel spins. With the two compared states relaxed and with the full k-points, this state lies 2.4 meV per Np below parallel spins. The list leaves out further states, from +2.9 up.", "An order of the f orbitals strains the crystal by up to 1.1% and shifts atoms by up to 0.04 Å, which is averaged out in the structure that is given. Before that averaging, Np has 6 O (2 at 2.06, 2 at 2.15 and 2 at 2.23 Å).", "The electrons with a U may settle in several states, and this is the lowest that a search found in this cell. The orbitals with a U have less symmetry than the starting structure, and the atoms were free to follow. An order of f orbitals can distort a crystal far more here than it really does. A run that starts from free atoms' orbitals, with high parallel spins, ends instead in another insulating state. That lies 35 meV per atom above the lowest state that a search of the orbitals finds, with both on a starting guess that a learned potential had relaxed and DFT hadn't."]}}